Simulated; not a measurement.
{"formula": "Ca2PuIr2", "space_group": "Immm", "property": "magnetic ground state among collinear orders", "method": {"name": "r²SCAN", "program": "dft", "known_error": "On compounds of Ce, Yb and the actinides in our tests, it told rightly whether a magnet has a net moment or is an antiferromagnet in 29 of 41, and gave moments to 30 of 43 that have no magnetic order."}, "notes": ["The moments are spins alone, and a site's is that within a sphere whose radius is about 0.4 of its atom's shortest bond.", "The values with spin–orbit coupling rest on a further run, with no atom moved and the spins started along c. All the others leave it out. A small change in an actinide's spin doesn't show that the coupling matters little.", "A partly filled 5f shell has several states in r²SCAN, and a calculation can end in one that is up to 0.1 eV per atom above the lowest, with another gap and another ranking of the magnetic orders. In our tests, r²SCAN's volumes for metals with moments on plutonium ran from 6% too small to 10% too large.", "The moments on plutonium are the spins alone, without the orbital moment, which opposes the spin and is usually as large or larger. The real moments on plutonium, and their order, may be quite different, and in many such metals they vanish. With five 5f electrons plutonium's real moment is about 1 μB at most, and with six it is zero, so a larger spin here doesn't mean a larger real moment.", "The fillings of the 5f orbitals in these states weren't compared, so some of the difference between them may not be a coupling of the spins.", "DFT can miss strong correlation in the 5f bands of plutonium, so the real states at the Fermi level may be quite different.", "r²SCAN can give a metal moments that are too large, or that the real one lacks, and can choose the wrong order."], "caution": "Some of these results are doubtful; see the notes after them.", "structure": {"cell": {"a": 4.26, "b": 5.856, "c": 9.343}, "sites": [["Ca", "4i", 0, 0, 0.3004], ["Pu", "2b", 0, 0.5, 0.5], ["Ir", "4g", 0, 0.2787, 0]], "relaxed_in": "r²SCAN", "starting_structure": "a calculated one from the Alexandria database"}, "values": {"magnetic_order": "antiferromagnetic", "kind_of_order_is_decided_in_this_method": true, "net_moment_μB_per_formula_unit": 0.0, "site_moments_μB": {"Pu": [4.48, -4.48], "Ir": [0.32, -0.32]}, "with_spin_orbit": {"sizes_of_spin_moments_μB": {"Pu": 4.25, "Ir": 0.27}}, "without_it_on_the_same_k_points": {"sizes_of_spin_moments_μB": {"Pu": 4.49, "Ir": 0.32}}, "list_of_orders": [{"order": "the ground state's order (spins opposed in none of the Pu–Pu pairs at 4.26 Å, none at 5.89 Å and all at 5.91 Å)", "energy_meV_per_magnetic_atom": -26}, {"order": "parallel spins", "energy_meV_per_magnetic_atom": 0}, {"order": "spins opposed in none of the Pu–Pu pairs at 4.26 Å, all at 5.89 Å and half at 5.91 Å", "energy_meV_per_magnetic_atom": 9.4}, {"order": "spins opposed in all of the Pu–Pu pairs at 4.26 Å, none at 5.89 Å and half at 5.91 Å", "energy_meV_per_magnetic_atom": 155}]}, "ground_state": {"method": "r²SCAN", "program": "dft", "energy_above_hull_meV_per_atom": 0}, "notes_on_the_results": {"notes": ["By their coarse meshes of k-points, the list's energies can be several meV off.", "Spins are parallel out to 5.86 Å, and opposed in all of the Pu–Pu pairs at 5.91 Å and in none at 7.24 Å. The spins form alternating (001) layers, 4.7 Å apart.", "This is the lowest state found from five collinear starts. The list's distances and energies, per Pu, are from rougher runs with fewer k-points, on the structure relaxed from parallel spins. With the two compared states relaxed and with the full k-points, this state lies 33 meV per Pu below parallel spins. The list leaves out further states, from +181 up."]}}